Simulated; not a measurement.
{"formula": "AuV2O6", "space_group": "C2/c", "property": "Bader charges", "method": {"name": "r²SCAN+U (U = 1 eV on V), with Bader's analysis of the density", "program": "our DFT code", "known_error": "In our tests on over 100 crystals, our DFT code's and VASP's mean charges of an element differed by 0.01 e in the median, and by about 0.3 e at most, in perchlorates, where our DFT code's match a calculation with all the electrons."}, "notes": ["Sites are numbered by element in the order of the structure's list, and are given only where an element's atoms differ by 0.05 e or more.", "A Bader charge is not an oxidation state: in a salt it's usually smaller, and in an alloy it also counts how the atoms share the space.", "Our own script averages the atoms' charges, and gives any maximum of the density on a bond between two like atoms of a non-metal or metalloid to those atoms.", "The values leave out spin–orbit coupling.", "The remaining notes are on the crystal's structure and ground state.", "r²SCAN+U can choose the wrong magnetic order, or give one to a crystal that really has none."], "caution": "The crystal's structure or ground state is in some doubt; see the notes after the results.", "structure": {"cell": {"a": 12.216, "b": 8.086, "c": 5.919, "beta": 117.43}, "sites": [["Au", "4e", 0, 0.1793, 0.25], ["V", "8f", 0.2246, 0.3964, 0.2287], ["O", "8f", 0.1248, 0.1444, 0.6274], ["O", "8f", 0.1531, 0.2121, 0.1857], ["O", "8f", 0.178, 0.4865, 0.923]], "relaxed_in": "r²SCAN+U (U = 1 eV on V)", "starting_structure": "a calculated one from the Alexandria database"}, "values": {"mean_charges_e": {"Au": 1.13, "V": 2.29, "O": -0.95}, "charges_of_unlike_sites_e": {"O1": -0.88, "O2": -0.92, "O3": -1.06}, "mean_basin_volumes_Å3": {"Au": 20.6, "V": 7.5, "O": 15.2}}, "ground_state": {"method": "r²SCAN+U", "program": "our DFT code", "energy_above_hull_meV_per_atom": 93, "magnetic_order": "antiferromagnetic"}, "notes_on_the_results": {"notes": ["The basins leave out 2% of the cell, where the density is under 0.001 electrons per bohr³.", "The remaining notes are on the crystal's structure and ground state.", "Another structure of this formula, one built by analogy with a form of CuV₂O₆, in space group P-1, lies 41 meV per atom below the crystal.", "The ground state's band edges weren't searched for again with spin–orbit coupling, so its gap with that may be too wide.", "The crystal has moments on Au, which has no U, and in our tests on such compounds the gap in r²SCAN+U was typically a third of HSE06's."]}, "run_times": {"this_property": ["Our DFT code, r²SCAN+U single point with Bader charges (36 atoms, 180 k-points, spin-polarised): 1.9 min on 16 vCPUs (AMD EPYC)."]}}